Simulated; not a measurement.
{"formula": "Ba3Sb2O", "space_group": "Pbam", "property": "electronic permittivity and Born charges", "method": {"name": "HSE06 perturbation theory, with the ions held, on the structure from r²SCAN+rVV10", "program": "dft", "known_error": "In our tests of HSE06 on 19 crystals without moments, the electronic permittivity was typically 2% from the measured one, and at worst 35% too low."}, "notes": ["The structure's stability wasn't tested in HSE06.", "The values leave out spin–orbit coupling.", "The remaining notes are on the crystal's structure and ground state.", "Without spin–orbit coupling, a narrow gap in r²SCAN+rVV10 of a compound of Sb, Te, Hg or Tl can be too wide as well as too narrow."], "caution": "Some of these results are doubtful; see the notes after them.", "structure": {"cell": {"a": 12.45, "b": 12.689, "c": 5.087}, "sites": [["Ba", "4g", 0.0289, 0.1734, 0], ["Ba", "4g", 0.1812, 0.5157, 0], ["Ba", "4h", 0.2445, 0.7391, 0.5], ["Sb", "4h", 0.0121, 0.3879, 0.5], ["Sb", "4h", 0.1121, 0.9785, 0.5], ["O", "4g", 0.2299, 0.1942, 0]], "relaxed_in": "r²SCAN+rVV10", "starting_structure": "a measured one from the Crystallography Open Database"}, "values": {"electronic_permittivity": null, "refractive_index": null, "principal_refractive_indices": null, "birefringence": null, "reflectance_below_the_gap": null, "electronic_polarisability_Å3_per_formula_unit": null, "electronic_permittivity_tensor": null, "born_charges_e": null}, "ground_state": {"method": "r²SCAN+rVV10", "program": "dft", "energy_above_hull_meV_per_atom": 0, "magnetic_order": "none"}, "notes_on_the_results": {"notes": ["Those differ slightly, which adds to the error of any difference between the runs, and can by itself fail a check.", "The numbers that follow are only as calculated, and are too unsure to count as results. The response to a field didn't converge with the k-points of our usual mesh, and no finer one was run.", "Electronic permittivity ε∞, with the ions held: 7.57 along a, 7.36 along b and 6.39 along c, with a mean of 7.10. Well below the gap and above the vibrations, the mean gives a refractive index of 2.665, and the birefringence is 0.223.", "Born charges in e, as means over directions: Ba1 +2.52 (principal values +2.19, +2.51 and +2.85), Ba2 +2.50 (principal values +1.73, +2.51 and +3.28), Ba3 +2.67, Sb1 −2.35 (principal values −2.64, −2.21 and −2.19), Sb2 −2.29 (principal values −2.51, −2.28 and −2.09), O −3.05 (principal values −3.27, −3.15 and −2.73).", "Where the gap without exact exchange is narrow or closed, as it is here, HSE06's electronic permittivity can be far off."]}, "run_times": {"this_property": ["HSE06 single point (24 atoms, 12 k-points): 47 s on 16 vCPUs (AMD EPYC).", "HSE06 DFPT permittivity and Born charges with their ground state (24 atoms, 12 k-points): 71 min on 32 vCPUs (AMD EPYC).", "r²SCAN DFPT permittivity and Born charges with their ground state (24 atoms, 12 k-points): 4.5 min on 16 vCPUs (AMD EPYC).", "r²SCAN DFPT permittivity and Born charges with their ground state (24 atoms, 72 k-points, further k-points of its own for the field's response): 3.9 min on 16 vCPUs (AMD EPYC).", "Together these used 40 vCPU-hours."]}}